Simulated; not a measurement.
{"formula": "Li5TaO5", "space_group": "C2/c", "property": "band gap", "method": {"name": "HSE06, without phonons or spin–orbit coupling, but for the values that name the coupling", "program": "dft"}, "notes": ["HSE06's band edges were sought on its k-mesh, at points where the ground state's bands lie at or near their edges, and where its own levels pointed to a narrower gap. So a place that symmetry doesn't fix is usually taken from those bands, and is only rough.", "The change that spin–orbit coupling makes to the gap is from HSE06 made self-consistent with it.", "Coordinates of k are in the reciprocal axes of the conventional cell."], "caution": "The crystal's structure or ground state is in some doubt; see the notes after the results.", "values": {"band_gap_eV": 5.5, "gap_type": "indirect", "valence_top_at": "near k = (0.01, 0.75, −0.35)", "conduction_bottom_at": "Γ", "least_direct_gap_eV": 5.57, "least_direct_gap_at": "near k = (0, 0, 0.08)", "band_gap_with_spin_orbit_eV": 5.5, "least_direct_gap_with_spin_orbit_eV": 5.56}, "structure": {"cell": {"a": 5.664, "b": 9.209, "c": 8.971, "beta": 104.5}, "sites": [["Li", "4e", 0, 0.1703, 0.25], ["Li", "8f", 0.1243, 0.3256, 0.0601], ["Li", "8f", 0.1583, 0.1148, 0.5415], ["Ta", "4e", 0, 0.5875, 0.25], ["O", "4e", 0, 0.3855, 0.25], ["O", "8f", 0.1586, 0.3312, 0.6061], ["O", "8f", 0.1871, 0.1127, 0.0883]], "relaxed_in": "r²SCAN", "starting_structure": "a calculated one from the Materials Project"}, "ground_state": {"method": "r²SCAN", "program": "dft", "energy_above_hull_meV_per_atom": 42, "band_gap_eV": 4.42, "band_gap_with_spin_orbit_eV": 4.42, "magnetic_order": "none"}, "notes_on_the_results": {"notes": ["The remaining notes are on the crystal's structure and ground state.", "Another structure of this formula, one from the Materials Project in space group C2/m, lies 38 meV per atom below the crystal."], "on_the_method": {"known_error": "In our tests on 35 oxides of early transition metals to which it gave over 4 eV, HSE06's gap was always wider than the measured one, mostly an edge of absorption, by 1.0 eV on average."}}, "run_times": {"this_property": ["HSE06 single point with band energies, 2 runs (22 atoms): 10 s (18 k-points, bands at 2 k-points) and 17 s (24 k-points, bands at 5 k-points) on 16 vCPUs (AMD EPYC).", "HSE06+SOC single point with band energies (22 atoms, 18 k-points, bands at 2 k-points): 67 s on 16 vCPUs (AMD EPYC).", "Together these used 25 vCPU-minutes."]}}